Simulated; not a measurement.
{"reaction": "[Ru(C₃H₃O₄)(H₂O)₄]⁺ ⇌ [Ru(C₃H₂O₄)(H₂O)₄] + H⁺", "what": "Loss of a proton from Ru(II) with 1 × malonate, at a net charge of +1", "ligand": {"name": "malonate", "as_a_neutral_molecule": "C₃H₄O₄", "SMILES_without_its_movable_protons,_and_with_its_donors_numbered": "[O-:1]C(=[O:2])CC([O-:3])=[O:4]"}, "about": "An equilibrium in water at 25 °C and infinite dilution, of the sort that decides what wet etches, cleans and polishes dissolve and keep in solution. A complex here has one central atom, and is given in its lowest form found, with whatever number of bound waters that has. Ions and ligands are crossed to fill series, so many of these species would really precipitate, polymerise or react further, or form too slowly to be seen, and none of that is considered.", "series": ["Loss of a proton from M(II) with 1 × malonate, at a net charge of +1", "Loss of a proton from Ru(II) with 1 × L, at a net charge of +1", "Loss of a proton from Ru(II) with n × malonate, at a net charge of +3 − 2n", "Loss of a proton from Ru(II) with 1 × malonate, at a net charge of q"], "method": {"solvent": "There are two models of the water, both inside a continuum. The fuller one gives each solute 12 explicit outer waters, beyond any that are bound to its centre. The other has no outer waters. The continuum has no hydrogen bonds, and hydrates small or highly charged ions too weakly, so without outer waters a reaction that neutralises charge is often too favourable by many powers of ten.", "structures": "The learned potential OrbMol-v2, with a cheap continuum and corrections from DFT, searched the number of bound waters, the donors, the protons' places, the shape and the conformation. The lowest forms were then relaxed in B3LYP-D4 by PySCF, in C-PCM water with SMD's radii, with def2-SVP on H to F, def2-TZVP on heavier atoms (less the main groups' f functions), and diffuse functions on N, chalcogens and halogens. They were ranked by their free energy in ωB97M-V, the main method, less 8 kJ/mol for each bound water, which is our estimate of its gain from outer waters. The lowest was given outer waters, as were any close second and any likely form with one or two more bound waters, which may last only among outer ones. The lowest of those was then taken, by that method and the potential's vibrations, or by DFT's own where those were in doubt. It's used in every method. The model with no outer waters uses the form from which that cluster was begun, which needn't be its own lowest. Except under its clusters, a species is described below as it is with no outer waters.", "outer_waters": "The learned potential searched about 250 arrangements of the outer waters on that form, and B3LYP-D4 relaxed the whole of the likeliest cluster in which the solute keeps its protons and ligands. Its vibrations are from one-sided differences of DFT's forces, less the potential's estimate of their anharmonic error. A solute X has the chemical potential of X(H₂O)₁₂, less that of (H₂O)₁₂ at a twelfth of the liquid's concentration. One minimum so stands for the liquid's many arrangements. Bound waters may come off as it relaxes, which leaves more than 12 outer ones, and those further ones are subtracted at water's own chemical potential. The solute's conformation isn't searched again among the waters, so it may keep an inner hydrogen bond that they would really open. A free ligand, or an ion with only water's ligands, usually has the mean of two or three independent searches. Any CCSD(T) value with outer waters is ωB97M-V's, plus what CCSD(T) changes in the reaction without them, in which each proton is for this counted as H₃O⁺ less H₂O. There is none if a species has another form among the waters.", "free_energies": "All methods share the terms for nuclear motion: a rigid rotor with B3LYP-D4's unscaled harmonic vibrations, from differences of its forces, with Grimme's free-rotor entropy for modes under about 100 cm⁻¹. Small imaginary wavenumbers, which waters' nearly free turns often give, count as real. The terms include the spin's multiplicity and the symmetry number, which for a complex and its clusters is that of its donors on the nearest ideal polyhedron, halved if it's chiral and its ligand isn't. A linear complex has the whole molecule's, if that is larger. Other forms, conformers and orbital degeneracy aren't counted. Solutes are at 1 mol/L, and water is the pure liquid.", "energies": "Final energies are single points by PySCF, in the def2-TZVPD basis with density fitting, in SMD's continuum of water at 25 °C, with SMD18's radii for Br and I and at least 2 Å for each metal. Elements past Kr have def2's scalar-relativistic core potentials, and there is no other relativity, no spin–orbit coupling and no counterpoise correction. The second continuum is C-PCM, with 1.2 times the van der Waals radii (1.32 Å for H, and at least 2.4 Å for metals) and no surface tensions. The values in a vacuum are on the same structures. There most ions with two or more negative charges don't bind their last electrons, which only the basis holds in. CCSD(T) is a composite estimate of its basis limit in a vacuum, with ωB97M-V's solvation energy added: Hartree–Fock in quadruple zeta, MP2's correlation extrapolated from triple and quadruple zeta (both by PySCF), and Psi4's DLPNO-CCSD(T) less its local MP2 in triple zeta, with its normal cut-offs, but for a tight one on pairs and looser ones on triples. The bases are jun-cc-pV(n+d)Z for H, B to F and Al to Cl, cc-pwCVnZ for the d block, and aug-cc-pwCVnZ less its highest diffuse shell for the heavier p block, with core potentials from Cu on. The d block's outer cores and the heavier p block's d shells are correlated, and other cores are frozen. On 14 small reactions of ours, the local approximation was 0.014 eV (0.6% of their mean size) from canonical CCSD(T) on average, and at most 0.04 eV (3%), and bound every complex a little too weakly. ", "water": "With outer waters, a water molecule's chemical potential is the step from (H₂O)₁₂ to (H₂O)₁₃, by the means of about 16 searches of each. Without them, it's that of one molecule in the continuum, at 55.34 mol/L.", "protons": "With outer waters, the proton's chemical potential is calculated, as the step from (H₂O)₁₂ to H⁺(H₂O)₁₂. Without them it isn't calculated: its hydration free energy is −1112.5 kJ/mol, which Tissandier and colleagues derived from measurements (as given by Kelly, Cramer and Truhlar, J. Phys. Chem. B 111, 408).", "properties": "Charges, spins and Wiberg's bond orders are of ωB97M-V's orbitals in SMD, in intrinsic atomic orbitals that are built on the free atoms' Hartree–Fock orbitals. The frontier levels are that calculation's too, where the lowest empty one is often a diffuse state, and the dipole is about the centre of mass.", "tests": "Of 464 species that were searched again with twice the starts, 13 came out over 14 kJ/mol lower with outer waters, which is 2.5 powers of ten in a constant, and 13 as much higher. The largest fall was 25 kJ/mol. Of 925 searches of outer waters on ions that had several, 1 ended over 25 kJ/mol above their middle one, or the lower of two. Such a stray is left out, but wouldn't be noticed in a complex with a ligand, which nearly always has only one. In 189 reactions with no outer waters, ωB97M-V/def2-QZVPPD was 2.9 kJ/mol from the main method on average (4.2% of their free energies' mean size). In 189 reactions with no outer waters, ωB97M-V by Psi4 was 0.9 kJ/mol from the main method on average (1.3% of their free energies' mean size).", "runs": "The runs below include those on rival forms, whose warnings needn't apply to the forms that are used."}, "results": [{"model": "with 12 outer waters", "equation": "[Ru(C₃H₃O₄)(H₂O)₄]⁺ ⇌ [Ru(C₃H₂O₄)(H₂O)₄] + H⁺", "known_error": "Against 183 pKa values of complexes and oxoacids that were measured, or follow from measured constants, ωB97M-V's values with 12 outer waters were 1.6 powers of ten off on average (26% of their mean size), with a mean error of −0.3. The other methods' average misses were: PBE0-D3(BJ) 2.2, r²SCAN-D4 2.6, CCSD(T) 2.1 (on 81). Between like-charged cases that differ only in the ion or the ligand, the 1548 changes were off by 55% of their measured mean size, and 90% of the 1221 of a power of ten or more had the right sign. Within one oxidation state, the 563 changes were off by 80% of their measured mean size, and 85% of the 362 of a power of ten or more had the right sign. The check of ωB97M-V, whose marks were 2 powers of ten, 50% and 85%, was missed. For the 50 with this case's charges, the mean error was −0.1, with a standard deviation of 2.5. Too few have this ion or this ligand to give an error for those.", "scatter": "Independent searches of one solute's outer waters scatter by about 6 kJ/mol, which here is a standard deviation of about 1.4 in the value.", "pKa": {"ωB97M-V": 1.0, "PBE0-D3(BJ)": 0.8, "r²SCAN-D4": 0.5, "CCSD(T)": 1.1}, "agreement": "The 4 methods agree in sign, and span 0.6, or 60% of ωB97M-V's value. They share the structures and the model of the water, whose errors aren't in that spread."}, {"model": "with no outer waters", "equation": "[Ru(C₃H₃O₄)(H₂O)₄]⁺ ⇌ [Ru(C₃H₂O₄)(H₂O)₄] + H⁺", "known_error": "Against 184 pKa values of complexes and oxoacids that were measured, or follow from measured constants, ωB97M-V's values with no outer waters were 3.7 powers of ten off on average (61% of their mean size), with a mean error of −1.6. The other methods' average misses were: PBE0-D3(BJ) 3.7, r²SCAN-D4 3.6, LC-ωPBE-D3(BJ) 3.8, CCSD(T) 4.3 (on 98). Between like-charged cases that differ only in the ion or the ligand, the 1583 changes were off by 91% of their measured mean size, and 87% of the 1256 of a power of ten or more had the right sign. Within one oxidation state, the 564 changes were off by 118% of their measured mean size, and 85% of the 363 of a power of ten or more had the right sign. The check of ωB97M-V, whose marks were 2 powers of ten, 50% and 85%, was missed. For the 50 with this case's charges, the mean error was −2.6, with a standard deviation of 3.1. Too few have this ion or this ligand to give an error for those.", "pKa": {"ωB97M-V": -0.2, "PBE0-D3(BJ)": 2.4, "r²SCAN-D4": 1.5, "LC-ωPBE-D3(BJ)": 2.3, "CCSD(T)": 1.5}, "agreement": "The 5 methods differ in sign, and span 2.6. They share the structures and the model of the water, whose errors aren't in that spread.", "in_another_continuum": {"ωB97M-V in C-PCM": -0.3}}], "free_energy's_parts_kJ_per_mol": {"ωB97M-V energy in a vacuum": 1018.9, "ωB97M-V SMD solvation": 141.1, "the protons' cited hydration": -1112.5, "B3LYP-D4 nuclear motion, with spin and symmetry": -48.6, "total with no outer waters": -1.1, "ωB97M-V change to the model with outer waters": 7.1, "total with 12 outer waters": 6.0}, "species": [{"species": "[Ru(C₃H₃O₄)(H₂O)₄]⁺", "spin": "singlet", "spins_tried": ["singlet"], "coordination_number": 6, "shape": "octahedral", "opposite_each_other": ["H₂O and H₂O", "H₂O and carboxyl O of C₃H₃O₄", "H₂O and carboxyl O of C₃H₃O₄"], "bonds_to_the_centre": [{"donor": "carboxyl O of C₃H₃O₄", "B3LYP-D4_lengths_Å": [2.071, 2.08], "ωB97M-V_bond_orders": [0.37, 0.32]}, {"donor": "H₂O", "B3LYP-D4_lengths_Å": [2.138, 2.141, 2.142, 2.163], "ωB97M-V_bond_orders": [0.29, 0.29, 0.28, 0.26]}], "ωB97M-V_charges_e": {"Ru": 0.92, "C₃H₃O₄": -0.58, "H₂O, on average": 0.17}, "the_ligands'_movable_protons_are_on": {"carboxyl O": 1}, "most_positive_proton": {"on": "O", "ωB97M-V_charge_e": 0.44, "B3LYP-D4_bond_length_Å": 0.978}, "ωB97M-V_levels_eV": {"highest filled": -8.033, "lowest empty": 0.474}, "ωB97M-V_dipole_D": 16.61, "ωB97M-V_SMD_solvation_energy_kJ_per_mol": -403.5, "CCSD_T1_diagnostic": 0.0162, "B3LYP-D4_zero_point_energy_kJ_per_mol": 441.1, "symmetry_number": 2, "searched": {"relaxations by the learned potential": 220, "constitutions ranked by DFT": 21, "forms that DFT began to relax": 9}, "other_forms": [{"form": "[Ru(C₃H₃O₄)(H₂O)₅]⁺", "spin": "singlet", "shape": "octahedral", "donors": {"carboxyl O of C₃H₃O₄": 1, "H₂O": 5}, "the_ligands'_movable_protons_are_on": {"carboxyl O": 1}, "free_energy_above_it_with_no_outer_waters_kJ_per_mol": {"ωB97M-V": 5.1, "PBE0-D3(BJ)": 6.4, "r²SCAN-D4": 7.4, "LC-ωPBE-D3(BJ)": 9.0}}], "B3LYP-D4_harmonic_wavenumbers_cm⁻¹": "14i 43 57 70 73 102 118 124 127 132 136 165 184 198 224 240 292 318 367 378 384 392 432 445 522 536 555 561 578 583 663 673 682 691 710 716 800 937 953 968 1173 1212 1289 1375 1395 1450 1593 1596 1599 1599 1623 1681 3053 3172 3673 3726 3728 3732 3735 3796 3799 3802 3804", "B3LYP-D4_atoms_Å": "Ru 0.000 0.000 0.000; O 2.037 0.114 -0.357; C 2.751 -0.777 -0.936; O 3.982 -0.680 -1.073; C 2.055 -2.005 -1.548; C 1.007 -2.670 -0.709; O 0.111 -2.075 -0.100; O 1.078 -3.985 -0.683; H 1.536 -1.650 -2.457; H 2.805 -2.741 -1.858; O -0.108 2.137 0.107; O -2.109 -0.055 0.476; O 0.468 -0.141 2.082; O -0.446 0.142 -2.089; H -0.714 -0.704 -2.485; H 0.070 0.565 2.619; H -2.682 0.129 -0.287; H -0.503 2.473 0.930; H -1.176 0.754 -2.283; H -2.405 -0.919 0.808; H 1.424 -0.072 2.242; H 0.764 2.563 0.054; H 0.346 -4.358 -0.152", "forms_compared_with_outer_waters": {"about": "Each is from its own search, and as DFT left it. Their free energies are by ωB97M-V and the learned potential's vibrations, and are unsure by about 10 kJ/mol. ", "forms": [{"form": "[Ru(C₃H₃O₄)(H₂O)₄]⁺", "spin": "singlet", "shape": "octahedral", "donors": {"carboxyl O of C₃H₃O₄": 2, "H₂O": 4}, "the_ligands'_movable_protons_are_on": {"carboxyl O": 1}, "free_energy_kJ_per_mol": 0}, {"form": "[Ru(C₃H₃O₄)(H₂O)₅]⁺", "spin": "singlet", "shape": "octahedral", "donors": {"carboxyl O of C₃H₃O₄": 1, "H₂O": 5}, "the_ligands'_movable_protons_are_on": {"carboxyl O": 1}, "free_energy_kJ_per_mol": 13}]}, "its_clusters_with_outer_waters": [{"hydrogen_bonds_given_to_the_outer_waters": 9, "hydrogen_bonds_taken_from_them": 5, "ωB97M-V_charge_on_them_e": 0.4, "B3LYP-D4_bonds_to_the_centre_Å": {"carboxyl O of C₃H₃O₄": [2.082, 2.089], "H₂O": [2.141, 2.151, 2.158, 2.163]}, "ωB97M-V_chemical_potential_less_that_with_no_outer_waters_kJ_per_mol": -44.7}], "the_first_cluster's_B3LYP-D4_atoms_Å": "Ru 0.000 0.000 0.000; O 1.958 -0.042 -0.726; C 2.505 -0.967 -1.416; O 3.715 -0.950 -1.723; C 1.632 -2.116 -1.922; C 0.744 -2.738 -0.878; O -0.032 -2.075 -0.167; O 0.826 -4.031 -0.762; H 0.967 -1.689 -2.692; H 2.259 -2.883 -2.388; O 0.045 2.145 0.277; O -1.984 0.138 0.838; O 0.751 -0.274 1.997; O -0.752 0.225 -1.992; H -1.703 0.473 -1.948; H 0.351 0.418 2.567; H -2.622 0.450 0.156; H -0.087 2.346 1.227; H -0.308 0.995 -2.435; H -2.341 -0.713 1.219; H 1.743 -0.172 2.071; H 0.923 2.508 -0.002; H 0.246 -4.382 0.037; O -4.719 -1.577 3.868; H -4.388 -1.075 4.630; H -5.105 -2.379 4.255; O -2.786 -2.124 1.990; H -3.452 -1.947 2.697; H -1.944 -2.354 2.450; O -0.259 -2.675 2.934; H -0.062 -2.752 3.879; H 0.185 -1.846 2.629; O -0.915 1.750 2.835; H -1.372 2.131 3.599; H -1.591 1.272 2.306; O 5.016 0.571 0.150; H 4.578 0.086 -0.595; H 4.925 1.509 -0.077; O -0.495 -4.866 1.230; H -1.454 -4.806 0.987; H -0.364 -4.141 1.886; O -1.745 3.457 -1.356; H -1.145 3.084 -0.667; H -1.977 4.348 -1.055; O 3.392 -0.111 2.260; H 3.965 0.180 1.505; H 3.676 0.421 3.018; O 2.353 2.585 -0.990; H 3.193 3.014 -0.769; H 2.490 1.610 -0.893; O 0.374 2.492 -3.024; H 1.142 2.629 -2.429; H -0.335 3.037 -2.626; O -3.248 1.190 -1.340; H -2.925 2.123 -1.384; H -4.133 1.175 -1.732; O -3.137 -4.452 0.610; H -3.245 -4.250 -0.332; H -3.117 -3.571 1.062"}, {"species": "[Ru(C₃H₂O₄)(H₂O)₄]", "spin": "singlet", "spins_tried": ["singlet"], "coordination_number": 6, "shape": "octahedral", "opposite_each_other": ["H₂O and H₂O", "H₂O and carboxyl O of C₃H₂O₄", "H₂O and carboxyl O of C₃H₂O₄"], "bonds_to_the_centre": [{"donor": "carboxyl O of C₃H₂O₄", "B3LYP-D4_lengths_Å": [2.069, 2.07], "ωB97M-V_bond_orders": [0.37, 0.37]}, {"donor": "H₂O", "B3LYP-D4_lengths_Å": [2.143, 2.15, 2.174, 2.175], "ωB97M-V_bond_orders": [0.28, 0.28, 0.25, 0.25]}], "ωB97M-V_charges_e": {"Ru": 0.9, "C₃H₂O₄": -1.52, "H₂O, on average": 0.16}, "most_positive_proton": {"on": "O", "ωB97M-V_charge_e": 0.433, "B3LYP-D4_bond_length_Å": 0.972}, "ωB97M-V_levels_eV": {"highest filled": -7.689, "lowest empty": 0.554}, "ωB97M-V_dipole_D": 20.24, "ωB97M-V_SMD_solvation_energy_kJ_per_mol": -262.4, "CCSD_T1_diagnostic": 0.0168, "B3LYP-D4_zero_point_energy_kJ_per_mol": 408.7, "symmetry_number": 2, "searched": {"relaxations by the learned potential": 660, "constitutions ranked by DFT": 56, "forms that DFT began to relax": 9}, "other_forms": [{"form": "[Ru(C₃H₂O₄)(H₂O)₅]", "spin": "singlet", "shape": "octahedral", "donors": {"carboxyl O of C₃H₂O₄": 1, "H₂O": 5}, "free_energy_above_it_with_no_outer_waters_kJ_per_mol": {"ωB97M-V": 18.9, "PBE0-D3(BJ)": 17.4, "r²SCAN-D4": 15.8, "LC-ωPBE-D3(BJ)": 22.0}}], "B3LYP-D4_harmonic_wavenumbers_cm⁻¹": "52 61 65 73 85 97 112 117 122 124 146 163 188 211 230 262 309 333 354 356 373 384 449 469 532 544 556 565 580 648 651 656 675 693 742 828 949 967 974 1168 1294 1361 1420 1431 1588 1592 1595 1595 1604 1619 3068 3158 3721 3735 3737 3738 3792 3804 3807 3809", "B3LYP-D4_atoms_Å": "Ru 0.000 0.000 0.000; O 1.172 -1.447 0.903; C 2.237 -1.201 1.575; O 2.990 -2.107 1.988; C 2.568 0.250 1.924; C 2.594 1.263 0.777; O 1.579 1.336 -0.005; O 3.583 2.015 0.660; H 1.787 0.589 2.626; H 3.527 0.282 2.450; O -1.669 -1.394 -0.047; O -1.237 1.483 -1.000; O -0.759 0.727 1.875; O 0.707 -0.775 -1.868; H -1.697 0.978 1.825; H 1.335 -1.505 -1.728; H -1.568 1.199 -1.867; H -1.909 -1.683 -0.943; H -0.753 2.307 -1.176; H -0.303 1.526 2.188; H 1.202 -0.118 -2.387; H -1.473 -2.215 0.435", "forms_compared_with_outer_waters": {"about": "Each is from its own search, and as DFT left it. Their free energies are by ωB97M-V and the learned potential's vibrations, and are unsure by about 10 kJ/mol. ", "forms": [{"form": "[Ru(C₃H₂O₄)(H₂O)₄]", "spin": "singlet", "shape": "octahedral", "donors": {"carboxyl O of C₃H₂O₄": 2, "H₂O": 4}, "free_energy_kJ_per_mol": 0}, {"form": "[Ru(C₃H₂O₄)(H₂O)₅]", "spin": "singlet", "shape": "octahedral", "donors": {"carboxyl O of C₃H₂O₄": 1, "H₂O": 5}, "free_energy_kJ_per_mol": 14}]}, "its_clusters_with_outer_waters": [{"hydrogen_bonds_given_to_the_outer_waters": 8, "hydrogen_bonds_taken_from_them": 8, "ωB97M-V_charge_on_them_e": 0.08, "B3LYP-D4_bonds_to_the_centre_Å": {"carboxyl O of C₃H₂O₄": [2.075, 2.084], "H₂O": [2.144, 2.16, 2.164, 2.185]}, "ωB97M-V_chemical_potential_less_that_with_no_outer_waters_kJ_per_mol": -44.7}], "the_first_cluster's_B3LYP-D4_atoms_Å": "Ru 0.000 0.000 0.000; O 1.120 -1.296 1.187; C 2.065 -0.943 1.974; O 2.812 -1.779 2.532; C 2.260 0.539 2.278; C 2.381 1.476 1.084; O 1.543 1.381 0.131; O 3.281 2.354 1.081; H 1.365 0.867 2.834; H 3.129 0.664 2.932; O -1.611 -1.460 -0.216; O -1.136 1.411 -1.184; O -1.010 0.785 1.721; O 0.983 -0.825 -1.738; H -1.964 0.795 1.496; H 1.698 -1.485 -1.518; H -1.241 1.211 -2.150; H -1.661 -1.729 -1.163; H -0.746 2.317 -1.118; H -0.771 1.748 1.855; H 1.430 -0.077 -2.208; H -1.361 -2.281 0.276; O -2.624 4.590 3.065; H -3.435 4.139 2.782; H -2.755 5.513 2.799; O 2.709 -4.088 1.062; H 1.780 -4.369 1.080; H 2.733 -3.305 1.672; O -0.386 3.358 1.961; H -1.169 3.835 2.317; H -0.315 3.630 1.018; O -1.218 -1.832 -2.912; H -0.300 -1.593 -2.629; H -1.149 -2.662 -3.406; O -0.400 -3.499 1.141; H -0.738 -3.715 2.023; H 0.265 -2.779 1.284; O 2.934 -2.582 -1.234; H 2.845 -3.165 -0.437; H 3.082 -3.186 -1.977; O 5.176 2.600 3.050; H 4.492 2.508 2.343; H 5.724 3.346 2.767; O -0.083 3.893 -0.758; H -0.511 4.675 -1.136; H 0.895 4.061 -0.815; O 2.136 1.502 -2.539; H 1.504 2.070 -3.006; H 1.995 1.701 -1.585; O -3.444 0.646 0.263; H -3.126 -0.273 0.156; H -2.834 1.131 -0.331; O -1.509 0.750 -3.780; H -2.404 0.983 -4.070; H -1.525 -0.226 -3.643; O 2.609 4.314 -0.717; H 3.011 4.086 -1.569; H 2.909 3.600 -0.098"}], "run_times": ["a search by a learned potential (OrbMol-v2, with a cheap continuum), with single points and forces by B3LYP-D4 in C-PCM water in PySCF, 3 runs (25 to 29 atoms): 556 to 810 s each on 16 vCPUs (AMD EPYC, Intel Xeon).", "relaxation of the likeliest forms by B3LYP-D4 in C-PCM water, in PySCF (29 atoms): 1,119 s on 16 vCPUs (Intel Xeon).", "a search by a learned potential (OrbMol-v2, with a cheap continuum), with single points by B3LYP-D4 in C-PCM water in PySCF (3 atoms): 18 s on 8 vCPUs (AMD EPYC).", "relaxation of the likeliest forms by B3LYP-D4 in C-PCM water, in PySCF (3 atoms): 17 s on 4 vCPUs (AMD EPYC).", "vibrations by B3LYP-D4 in C-PCM water, in PySCF (3 atoms): 5 s on 4 vCPUs (AMD EPYC).", "def2-TZVPD single points in PySCF, in four functionals in SMD water, and in ωB97M-V also in C-PCM and a vacuum, 7 runs (3 to 25 atoms): 11 to 1,258 s each on 4 vCPUs (AMD EPYC).", "def2-TZVPD single points in PySCF, in four functionals in SMD water, and in ωB97M-V also in C-PCM and a vacuum, 3 runs (26 atoms): 673 to 1,295 s each on 8 vCPUs (AMD EPYC, Intel Xeon).", "vibrations by B3LYP-D4 in C-PCM water, in PySCF, 5 runs (22 to 26 atoms): 578 to 1,159 s each on 16 vCPUs (AMD EPYC, Intel Xeon).", "relaxation of the likeliest forms by B3LYP-D4 in C-PCM water, in PySCF, 2 runs (25 to 26 atoms): 313 to 1,165 s each on 8 vCPUs (AMD EPYC).", "a search of outer waters by a learned potential (OrbMol-v2, with a cheap continuum), 4 runs (58 to 62 atoms): 1,103 to 1,348 s each on 32 vCPUs (AMD EPYC).", "relaxation with outer waters by B3LYP-D4 in C-PCM water, in PySCF, 2 runs (61 to 62 atoms): 740 to 775 s each on 32 vCPUs (AMD EPYC).", "def2-TZVPD single points in PySCF, in three functionals in SMD water, 4 runs (58 to 62 atoms): 1,132 to 1,461 s each on 32 vCPUs (AMD EPYC).", "relaxation with outer waters by B3LYP-D4 in C-PCM water, in PySCF, 2 runs (58 to 59 atoms): 892 to 2,270 s each on 16 vCPUs (AMD EPYC, Intel Xeon).", "vibrations with outer waters by B3LYP-D4 in C-PCM water, in PySCF, 6 runs (58 to 59 atoms): 1,831 to 2,298 s each on 32 vCPUs (AMD EPYC).", "a search by a learned potential (OrbMol-v2, with a cheap continuum), with single points by B3LYP-D4 in C-PCM water in PySCF (25 atoms): 330 s on 16 vCPUs (Intel Xeon)."]}